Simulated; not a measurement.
{"formula": "TaMnFeSn", "space_group": "F-43m", "property": "lattice thermal conductivity", "of": {"temperature_K": 300}, "method": {"name": "the phonons' Boltzmann equation with three-phonon, four-phonon and isotope scattering but none by electrons or spins, and wave-like tunnelling between branches, on forces from r²SCAN", "program": "The DFT code, phono3py 4.13 and FourPhonon 1.3, with our own scripts for the force constants", "known_error": "In our test on six metals, against the lattice's part in published calculations that have the electrons' scattering, three came within 15% and three were about 2 to 4 times too high, and four carbides and nitrides that we checked for their high values were 4 to 9 times too high."}, "notes": ["The conductivity is a mean over directions, for the perfect lattice as it is at 0 K, whether or not that survives to this temperature.", "The force constants were fitted to the forces in 62 randomly displaced supercells, without the long-range forces of Born charges, which need a gap.", "In r²SCAN the crystal has no gap, or one of under 0.1 eV. Heat that electrons carry, which is most of a good metal's, is left out, and so is their scattering of phonons. In our test, InAs, InSb and black phosphorus, whose calculated gaps are under 0.1 eV, came within 13% of their measured conductivities. Cu, TiC and θ-TaN came within 15% of the lattice's part in published calculations that have that scattering, but W was 4 times as high. Al was about 2 to 3.5 times as high as published even without it. TiN, HfN, TaC and NbC, which were checked for their high values, were 4 to 9 times as high as published lattice parts.", "The strongest bonds set the cubic forces' share, which says little of a loosely held atom.", "The carriers' medians are weighted by the heat that each mode carries, and that of the free path needn't be the product of the other two. These medians follow whichever modes still carry the heat, so more scattering can raise them.", "Branches are counted from the lowest at each wavevector.", "The phonons' mesh has 3,375 wavevectors, and a listed mode's share of the heat is that of all its equivalent wavevectors together. The modes nearest Γ also stand for the longer waves that the mesh misses, so their shares, and those of the lowest frequencies, depend on the mesh.", "Tunnelling between branches is in the conductivity, and is left out of the shares of the heat and of the medians.", "The grains' walls are taken to scatter every phonon.", "The crystal is taken as perfectly ordered, and any mixing of its elements on one kind of site, as in a solid solution, would usually lower the conductivity, and greatly if their masses differ widely.", "The heat capacity and the diffusivity too are the vibrations' alone.", "The supercells' electrons are smeared by 0.2 eV, which weakens any anomaly that comes from the Fermi surface.", "Wavevectors q are in the reciprocal axes of the conventional cell.", "The values leave out spin–orbit coupling.", "The remaining notes are on the crystal's structure and ground state.", "r²SCAN puts the magnetic metals Cr, Fe and Co too low in energy beside many of their compounds, so one that has been made can seem unstable, most of all where that element is among its competing phases. r²SCAN puts grey tin, the reference for Sn, about 0.1 eV per atom too far below white tin, the metal (against the real difference in Mehl et al., arXiv:2010.07168). So a metal's formation energy can be about 0.1 eV too high for each Sn atom, as our fit to measured intermetallics also finds, with a wide scatter. That changes its energy above the hull only where elemental Sn is a competing phase.", "r²SCAN can give a metal moments that are too large, or that the real one lacks, and can choose the wrong order."], "caution": "Some of these results are doubtful; see the notes after them.", "values": {"conductivity_W_per_m_K": 11, "isotopically_pure_conductivity_W_per_m_K": 12, "conductivity_in_100_nm_grains_W_per_m_K": 7.7, "frequency_below_which_heat_is_carried_in_100_nm_grains_cm-1": {"50%": 83, "90%": 137}, "percent_of_heat_by_the_lowest_three_branches_in_100_nm_grains": 82, "lattice_thermal_diffusivity_mm2_per_s": 4.5, "isochoric_heat_capacity_MJ_per_m3_K": 2.56, "heat_carriers": {"median_free_path_nm": 40, "median_speed_km_per_s": 2.4, "median_lifetime_ps": 17, "percent_of_heat_capacity_that_carries_half_the_heat": 2.7}, "frequency_below_which_heat_is_carried_cm-1": {"50%": 72, "90%": 127}, "percent_of_heat_by_frequency_cm-1": {"0 to 40": 16, "40 to 60": 19, "60 to 80": 25, "80 to 100": 17, "100 to 120": 11, "120 to 140": 6, "140 to 160": 2, "over 160": 4}, "percent_of_heat_by_branch": {"1": 31, "2": 28, "3": 28, "4": 4, "5": 3, "6": 2, "7 to 12": 4}, "modes_that_carry_the_most_heat": [{"branch": 3, "at": "q = (1/15, 1/15, 1/15)", "equivalent_wavevectors": 8, "frequency_cm-1": 31, "speed_km_per_s": 4.8, "lifetime_ps": 73, "percent_of_heat": 4.4}, {"branch": 3, "at": "q = (1/5, 1/15, 1/15)", "equivalent_wavevectors": 24, "frequency_cm-1": 54, "speed_km_per_s": 4.4, "lifetime_ps": 28, "percent_of_heat": 2.9}, {"branch": 3, "at": "q = (1/5, 1/5, 1/15)", "equivalent_wavevectors": 24, "frequency_cm-1": 71, "speed_km_per_s": 4.0, "lifetime_ps": 26, "percent_of_heat": 2.1}, {"branch": 3, "at": "q = (2/15, 2/15, 0)", "equivalent_wavevectors": 12, "frequency_cm-1": 48, "speed_km_per_s": 4.5, "lifetime_ps": 32, "percent_of_heat": 2.0}, {"branch": 3, "at": "q = (4/15, 2/15, 0)", "equivalent_wavevectors": 24, "frequency_cm-1": 71, "speed_km_per_s": 4.0, "lifetime_ps": 23, "percent_of_heat": 1.8}, {"branch": 2, "at": "q = (1/3, 1/5, 1/15)", "equivalent_wavevectors": 48, "frequency_cm-1": 61, "speed_km_per_s": 2.7, "lifetime_ps": 24, "percent_of_heat": 1.6}, {"branch": 3, "at": "q = (2/15, 0, 0)", "equivalent_wavevectors": 6, "frequency_cm-1": 30, "speed_km_per_s": 4.2, "lifetime_ps": 48, "percent_of_heat": 1.5}, {"branch": 1, "at": "q = (2/15, 0, 0)", "equivalent_wavevectors": 6, "frequency_cm-1": 22, "speed_km_per_s": 3.0, "lifetime_ps": 81, "percent_of_heat": 1.4}], "heat_capacity_weighted_anharmonic_linewidth_percent_of_frequency": 0.64, "cubic_forces_at_classical_thermal_displacements_percent_of_harmonic": 13, "four_phonon_percent_of_heat_carrying_phonons_scattering": 4, "tunnelling_percent_of_conductivity": 1}, "structure": {"cell": {"a": 6.245}, "sites": [["Ta", "4a", 0, 0, 0], ["Mn", "4c", 0.25, 0.25, 0.25], ["Fe", "4d", 0.75, 0.75, 0.75], ["Sn", "4b", 0.5, 0.5, 0.5]], "relaxed_in": "r²SCAN", "starting_structure": "a calculated one from the Open Quantum Materials Database"}, "ground_state": {"method": "r²SCAN", "program": "dft", "energy_above_hull_meV_per_atom": 111, "magnetic_order": "antiferromagnetic"}, "notes_on_the_results": {"notes": ["Its phonons live so long that scattering by electrons, which is left out, may well dominate. So the conductivity may be several times too high, and fall too fast with temperature.", "The forces are those of the antiferromagnetic state that was calculated, at 0 K. Its spins then have less symmetry than the crystal, so the fit averages the force constants over their domains, and misses the harmonic forces by 6.1%. Heat that the spins carry is left out, and so is their scattering of phonons. That scattering would lower the lattice's part, above all where the spins are disordered.", "The conductivity would be 4% higher without four-phonon scattering, and 1% lower in the relaxation-time approximation.", "Our own correction for the longest sound waves, which phono3py's mesh samples poorly, gives 6% of the conductivity.", "By the fitted force constants, the lowest optical mode at Γ is 151 cm⁻¹, with 54% of its kinetic energy on Ta and 37% on Sn; and the lowest mode of the waves that double the cell, at X, is 101 cm⁻¹, moving the atoms mostly across the wavevector, with 67% of its kinetic energy on Sn, 16% on Fe and 13% on Mn. A mode can be low because its atoms are heavy, so these shares needn't show which atom is held most loosely.", "A separate calculation of its harmonic spectrum, by frozen waves, found no imaginary mode at its own wavevectors.", "The remaining notes are on the crystal's structure and ground state.", "In its magnetic order, a distortion strains the crystal by up to 1.1%, which is averaged out in the structure that is given."]}, "run_times": {"this_property": ["Drawing of randomly displaced supercells: 1 s on 4 vCPUs (AMD EPYC).", "r²SCAN single point, 66 runs (spin-polarised): from 38 s (24 atoms, 48 k-points) to 4.2 min (40 atoms, 80 k-points) on 16 vCPUs (Intel Xeon), summing to 2.0 h.", "phono3py and FourPhonon, phonon Boltzmann transport with three-phonon scattering and randomly sampled four-phonon processes, after a fit of force constants to given forces (4 atoms, 3,375 three-phonon q-points): 1.8 min on 16 vCPUs (Intel Xeon).", "Together these used 32 vCPU-hours."]}}